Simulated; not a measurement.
{"material": "amorphous SiO₂/largely crystalline HfO₂ with an oxide layer of 75% Sm and 25% Ti", "family": "dipole layers between amorphous silica and largely crystalline hafnia", "design": {"dopant": "Ti", "codopant": "Sm", "share": 75}, "added_cations_1e14_per_cm2": {"Sm": 5.44, "Ti": 1.81}, "method": "Learned potentials made this structure. NEP89 quenched the two films, and PET-MAD relaxed them, and then, with every mass set to 25 u, melted the middle of the stack at 5000 K, held it at 3200 K for 4.5 ps, cooled it to 1400 K in 9 ps and then to 100 K, and relaxed it. r²SCAN in our DFT code at 500 eV (PAW, Γ point, dipole correction) then relaxed it for up to 12 steps, towards 0.12 eV/Å. Atoms tagged 0 stayed where the potentials put them, and those tagged 2 moved as one body. The undoped stacks' and crystalline oxides' values were calculated beforehand in our DFT code, with the same PAW files. A threshold shift is the vacuum step of a blank, which is the same stack with a layer of HfO₂, less this stack's. The learned potential is poor for open 4f shells, so it melted Y in place of Sm, and only the DFT relaxation tells the two apart. There Sm is trivalent, with its 4f electrons held in the core, so their levels are left out of the gap.", "check_against_measurements": "This method missed its check: for six elements, differences between mean shifts were 0.32 V off, where 0.25 was allowed and predicting no change gives 0.44. That supports a large change's direction, and not its size. The other quantities are unchecked. No measured shift was compared for Sm. Measured with Ti alone, in other stacks: about +0.25 V for 1 nm of its oxide (Maeng et al., Applied Physics Letters 96, 082905, 2010).", "limits": "There is no silicon channel, gate metal or fixed charge, and the layer was put at the interface by hand. The potentials have no explicit long-range electrostatics. PET-MAD's energies favour large dipoles more than r²SCAN's do, so it probably exaggerates differences between layers. The slab's free faces can set its gap. The melt's height is fixed by an assumed volume for each oxide, which the added thickness mostly repeats.", "note": "This is one small glass. Its step scatters from glass to glass by 0.6 to 1.2 V, depending on the layer, so only the mean of many is a prediction. A state's shares are as our DFT code divides it among the atoms, and another division would give other shares.", "caution": "Some of these results are doubtful; see the notes after them.", "zero_of_the_shifts": "The blank only adds HfO₂ to HfO₂, which should shift nothing, yet its vacuum step lies 0.26 ± 0.05 V from that of the stack with no layer, for an unknown cause. So the zero of these shifts is unsure by about that much, and those from the blank were mostly more negative than the measured ones.", "threshold_shift_of_all_cells_V": {"mean": -0.375, "standard_error": 0.073, "cells": 128, "mean_from_the_stack_with_no_layer": -0.11}, "r2SCAN": {"vacuum_step_hafnia_less_silica_eV": 0.236, "slab_gap_eV": 3.058, "highest_filled_state_shares": {"O": 0.94, "Si": 0.0, "Hf": 0.04, "Sm": 0.02, "Ti": 0.0}, "lowest_empty_state_shares": {"O": 0.62, "Si": 0.35, "Hf": 0.0, "Sm": 0.02, "Ti": 0.0}, "threshold_shift_V": -1.032, "largest_force_left_eV_per_angstrom": 0.082, "dopants": {"Sm": {"effective_coordination_number": 5.61, "oxygen_bond_angstrom": 2.336, "share_of_its_oxygens_on_Si": 0.41, "share_of_its_oxygens_on_Hf": 0.59}, "Ti": {"effective_coordination_number": 4.47, "oxygen_bond_angstrom": 1.889, "share_of_its_oxygens_on_Si": 0.11, "share_of_its_oxygens_on_Hf": 0.67}}, "Si_O_Si_bridges": 43, "oxygens_on_one_Si": 9, "O_O_bonds": 0}, "structure_from_the_learned_potentials": {"cell_angstrom": [10.5, 10.5, 29.0], "elements": "O Si O O Si O O O Si O O O Si Si O O Si O O Si Si Si O O O O O O O Si Si O O Si O Si Si O Si O O O O O O O Si O O Si O Si O Si O Si O O O Si O O O Si O O Si Si O O O O O O Hf O O Hf O Hf O Hf O O Hf O O O O O O Hf O O Hf Hf O O Hf O Hf O O O O O O Hf Hf Hf O Hf O Hf Hf O Hf O O O O Hf O O O Hf Hf O O Hf O O O Hf O O Hf O O O Hf O O O O O Sm O Sm Sm O Sm O O Ti Ti O O O Sm Sm O O O O", "tags": "111010011110011110000000011011011100110100001000111110100110100100001011222122221211212122112121111122112111112221121122112212211222121112221221111111111111111111111", "positions_angstrom": [[0.189, 10.437, 14.97], [9.708, 10.328, 13.708], [6.212, 6.444, 8.721], [5.727, 4.44, 7.208], [3.829, 8.375, 13.286], [9.86, 3.636, 5.808], [4.069, 10.345, 7.546], [7.911, 8.464, 10.682], [1.014, 1.565, 11.665], [7.029, 4.141, 9.747], [5.46, 5.088, 13.079], [3.89, 1.062, 5.204], [5.192, 7.603, 5.992], [5.794, 2.093, 10.8], [3.52, 5.333, 8.481], [2.943, 7.42, 9.411], [2.124, 6.069, 8.887], [2.062, 2.992, 5.557], [9.553, 6.292, 5.966], [6.739, 4.906, 8.365], [4.602, 10.347, 6.001], [10.162, 10.208, 6.434], [0.714, 2.523, 7.744], [4.682, 3.587, 5.12], [3.867, 2.398, 7.463], [9.083, 8.832, 13.414], [2.505, 1.149, 12.12], [0.279, 1.008, 5.636], [8.954, 2.331, 9.148], [8.195, 8.393, 9.175], [3.622, 2.554, 5.843], [1.269, 5.121, 9.99], [5.206, 0.823, 11.695], [5.069, 4.965, 11.586], [6.201, 0.14, 6.169], [4.479, 6.776, 8.836], [1.615, 6.232, 13.739], [0.699, 1.4, 10.103], [4.22, 1.172, 8.488], [3.384, 0.652, 9.805], [7.399, 4.626, 5.232], [4.439, 8.884, 5.294], [8.222, 4.952, 7.679], [5.248, 6.187, 5.197], [5.617, 1.658, 9.231], [1.017, 6.368, 7.673], [5.783, 4.693, 5.615], [9.318, 7.638, 8.302], [0.843, 7.416, 14.463], [0.47, 4.614, 11.301], [3.611, 9.271, 11.908], [3.652, 0.288, 11.371], [9.391, 4.237, 10.961], [8.778, 4.847, 6.132], [5.316, 7.918, 16.393], [7.301, 9.563, 6.672], [8.658, 9.953, 5.893], [0.9, 3.172, 12.058], [3.06, 6.895, 13.258], [10.303, 7.266, 7.057], [7.373, 2.255, 11.233], [10.142, 0.188, 7.988], [4.367, 7.405, 7.362], [8.29, 3.252, 10.292], [7.586, 9.566, 8.274], [0.325, 8.695, 6.403], [10.347, 1.604, 8.755], [0.586, 2.57, 6.129], [0.671, 5.714, 12.459], [6.732, 8.081, 6.269], [10.455, 0.698, 12.494], [4.762, 6.147, 10.621], [8.758, 9.569, 21.866], [5.259, 6.846, 22.065], [1.76, 8.32, 23.451], [5.81, 0.388, 17.415], [3.501, 1.924, 23.875], [0.006, 0.484, 22.345], [5.252, 4.316, 21.868], [0.006, 5.732, 22.352], [3.148, 6.495, 16.35], [5.261, 8.319, 23.455], [5.51, 2.836, 18.637], [7.05, 0.219, 20.211], [7.007, 0.482, 22.352], [1.836, 4.846, 14.598], [7.005, 1.922, 23.88], [6.714, 2.731, 16.053], [0.009, 9.615, 23.818], [1.757, 6.845, 22.063], [9.468, 4.785, 15.124], [8.856, 4.36, 19.706], [1.756, 1.596, 22.059], [0.25, 3.097, 19.442], [8.753, 3.068, 23.456], [1.644, 9.784, 19.61], [3.481, 0.167, 20.118], [3.469, 5.55, 20.262], [8.852, 9.756, 19.712], [8.936, 0.311, 17.996], [1.753, 3.068, 23.452], [7.012, 9.615, 23.828], [1.249, 5.487, 18.051], [8.351, 7.99, 18.891], [3.509, 7.176, 23.875], [2.035, 7.953, 18.725], [3.129, 3.731, 18.475], [5.145, 4.553, 19.579], [6.975, 7.368, 17.509], [2.474, 4.552, 16.677], [0.006, 1.921, 23.876], [3.507, 5.733, 22.35], [8.758, 6.846, 22.064], [10.37, 1.795, 17.888], [1.736, 4.441, 19.712], [8.756, 1.599, 22.062], [3.903, 7.514, 17.927], [3.492, 9.439, 17.319], [3.511, 9.618, 23.826], [0.01, 7.173, 23.879], [10.458, 5.608, 20.241], [10.416, 7.055, 18.607], [5.264, 9.566, 21.87], [5.257, 1.595, 22.066], [8.822, 5.586, 18.019], [8.76, 8.319, 23.452], [7.006, 5.731, 22.353], [5.538, 8.439, 18.941], [4.382, 4.093, 16.081], [3.506, 0.482, 22.349], [6.997, 4.364, 23.829], [1.763, 9.567, 21.865], [1.165, 0.208, 17.867], [5.253, 3.07, 23.454], [7.026, 5.118, 20.198], [0.005, 0.472, 20.221], [5.322, 10.328, 19.318], [8.748, 4.318, 21.871], [7.011, 7.172, 23.88], [1.754, 4.317, 21.869], [8.202, 4.079, 16.538], [10.499, 4.364, 23.825], [3.502, 4.367, 23.826], [5.339, 5.954, 18.193], [3.338, 9.238, 14.587], [7.884, 8.553, 16.174], [0.24, 3.117, 14.667], [10.423, 7.816, 16.813], [1.523, 9.127, 16.11], [6.948, 9.536, 12.964], [5.394, 7.978, 13.384], [9.229, 7.179, 15.11], [3.956, 1.336, 15.947], [6.015, 10.278, 14.757], [4.615, 10.149, 15.928], [5.093, 2.536, 16.845], [1.197, 2.954, 16.56], [4.892, 3.417, 11.119], [8.483, 3.035, 18.317], [7.742, 0.488, 16.117], [5.088, 6.072, 15.069], [9.311, 2.263, 16.086], [7.137, 5.855, 15.986], [8.317, 0.644, 13.893], [0.015, 8.526, 19.956]]}, "structure_after_r2SCAN": {"cell_angstrom": [10.5, 10.5, 29.0], "elements": "O Si O O Si O O O Si O O O Si Si O O Si O O Si Si Si O O O O O O O Si Si O O Si O Si Si O Si O O O O O O O Si O O Si O Si O Si O Si O O O Si O O O Si O O Si Si O O O O O O Hf O O Hf O Hf O Hf O O Hf O O O O O O Hf O O Hf Hf O O Hf O Hf O O O O O O Hf Hf Hf O Hf O Hf Hf O Hf O O O O Hf O O O Hf Hf O O Hf O O O Hf O O Hf O O O Hf O O O O O Sm O Sm Sm O Sm O O Ti Ti O O O Sm Sm O O O O", "tags": "111010011110011110000000011011011100110100001000111110100110100100001011222122221211212122112121111122112111112221121122112212211222121112221221111111111111111111111", "positions_angstrom": [[0.032, 10.872, 14.82], [9.566, 10.632, 13.564], [6.22, 6.444, 8.688], [5.727, 4.44, 7.208], [3.692, 8.49, 13.202], [9.86, 3.636, 5.808], [4.069, 10.345, 7.546], [7.833, 8.387, 10.653], [1.016, 1.721, 11.604], [7.029, 4.132, 9.728], [5.459, 5.159, 13.022], [3.89, 1.062, 5.204], [5.192, 7.603, 5.992], [5.755, 2.15, 10.772], [3.512, 5.344, 8.47], [2.944, 7.451, 9.38], [2.129, 6.104, 8.874], [2.062, 2.992, 5.557], [9.553, 6.292, 5.966], [6.739, 4.906, 8.365], [4.602, 10.347, 6.001], [10.162, 10.208, 6.434], [0.714, 2.523, 7.744], [4.682, 3.587, 5.12], [3.867, 2.398, 7.463], [9.04, 9.125, 13.233], [2.453, 1.214, 12.116], [0.279, 1.008, 5.636], [8.941, 2.3, 9.152], [8.172, 8.365, 9.163], [3.622, 2.554, 5.843], [1.24, 5.198, 9.945], [5.127, 0.903, 11.66], [5.054, 5.028, 11.545], [6.201, 0.14, 6.169], [4.479, 6.776, 8.836], [1.465, 6.405, 13.639], [0.758, 1.443, 10.051], [4.22, 1.172, 8.488], [3.336, 0.722, 9.773], [7.399, 4.626, 5.232], [4.439, 8.884, 5.294], [8.222, 4.952, 7.679], [5.248, 6.187, 5.197], [5.618, 1.655, 9.214], [1.017, 6.368, 7.673], [5.783, 4.693, 5.615], [9.318, 7.638, 8.302], [0.715, 7.622, 14.309], [0.434, 4.715, 11.246], [3.522, 9.333, 11.784], [3.579, 0.364, 11.339], [9.373, 4.235, 10.933], [8.778, 4.847, 6.132], [5.091, 8.244, 16.322], [7.301, 9.563, 6.672], [8.658, 9.953, 5.893], [1.012, 3.328, 11.938], [2.932, 7.009, 13.145], [10.303, 7.266, 7.057], [7.327, 2.264, 11.215], [10.142, 0.188, 7.988], [4.367, 7.405, 7.362], [8.276, 3.236, 10.29], [7.586, 9.566, 8.274], [0.325, 8.695, 6.403], [10.347, 1.604, 8.755], [0.586, 2.57, 6.129], [0.534, 5.863, 12.356], [6.732, 8.081, 6.269], [10.314, 1.016, 12.367], [4.768, 6.206, 10.564], [8.495, 10.116, 21.664], [4.995, 7.393, 21.863], [1.496, 8.867, 23.248], [5.599, 0.692, 17.288], [3.237, 2.472, 23.672], [-0.258, 1.031, 22.142], [4.988, 4.864, 21.666], [-0.258, 6.28, 22.149], [2.918, 6.799, 16.3], [4.997, 8.866, 23.253], [5.234, 3.202, 18.46], [6.782, 0.655, 20.008], [6.743, 1.029, 22.15], [1.675, 5.043, 14.514], [6.741, 2.469, 23.678], [6.492, 3.052, 15.886], [-0.255, 10.162, 23.616], [1.493, 7.393, 21.861], [9.267, 4.948, 14.953], [8.584, 4.821, 19.538], [1.492, 2.143, 21.856], [-0.015, 3.593, 19.37], [8.489, 3.616, 23.253], [1.409, 10.2, 19.439], [3.226, 0.618, 19.938], [3.247, 6.154, 19.993], [8.582, 10.147, 19.566], [8.742, 0.643, 17.876], [1.49, 3.615, 23.25], [6.748, 10.163, 23.626], [0.943, 5.871, 17.866], [8.124, 8.396, 18.7], [3.245, 7.723, 23.672], [1.734, 8.357, 18.511], [2.883, 4.17, 18.442], [4.871, 4.936, 19.396], [6.781, 7.666, 17.354], [2.214, 4.86, 16.596], [-0.258, 2.468, 23.674], [3.243, 6.28, 22.147], [8.494, 7.393, 21.862], [10.139, 2.154, 17.922], [1.455, 4.937, 19.572], [8.492, 2.146, 21.86], [3.682, 7.803, 17.89], [3.344, 9.755, 17.296], [3.247, 10.165, 23.624], [-0.254, 7.72, 23.677], [10.18, 6.117, 20.062], [10.166, 7.496, 18.435], [5.0, 10.114, 21.667], [4.993, 2.142, 21.864], [8.568, 5.983, 17.83], [8.496, 8.867, 23.25], [6.742, 6.278, 22.151], [5.32, 8.722, 18.883], [4.078, 4.283, 15.985], [3.242, 1.029, 22.146], [6.733, 4.911, 23.627], [1.499, 10.114, 21.663], [0.966, 0.604, 17.71], [4.989, 3.617, 23.252], [6.748, 5.586, 19.985], [-0.247, 0.968, 19.985], [5.053, 10.622, 19.204], [8.484, 4.866, 21.669], [6.747, 7.719, 23.678], [1.49, 4.864, 21.667], [7.991, 4.36, 16.402], [10.235, 4.911, 23.623], [3.238, 4.914, 23.624], [5.148, 6.231, 17.923], [3.186, 9.399, 14.448], [7.638, 8.81, 15.94], [0.083, 3.174, 14.591], [10.15, 8.157, 16.608], [1.36, 9.417, 16.004], [6.796, 9.7, 12.842], [5.248, 8.084, 13.322], [9.016, 7.353, 14.882], [3.744, 1.547, 15.781], [5.786, 10.534, 14.597], [4.448, 10.381, 15.828], [4.888, 2.766, 16.694], [0.978, 3.246, 16.579], [4.86, 3.489, 11.042], [8.217, 3.411, 18.237], [7.565, 0.774, 15.978], [4.877, 6.27, 15.026], [9.093, 2.549, 16.075], [6.979, 6.137, 15.825], [8.159, 0.916, 13.716], [-0.232, 8.979, 19.798]]}, "notes_on_the_results": {"known_limit": "Where our DFT code holds a lanthanide's 4f shell in the core, it uses pslibrary's PAW files with an added f projector. That projector was set by agreement with VASP, so a repeat in VASP isn't wholly independent. "}, "run_times": ["melt and quench of 2 cells with the learned potential PET-MAD, 64 runs (165 atoms): 2,816 to 5,030 s each on 4 vCPUs (AMD EPYC, Intel Xeon).", "r²SCAN relaxation in our DFT code, 128 runs (165 atoms): 167 to 1,316 s each on 16 vCPUs (AMD EPYC, Intel Xeon).", "HSE06 single point in our DFT code, 4 runs (165 atoms): 504 to 948 s each on 16 vCPUs (AMD EPYC, Intel Xeon)."]}